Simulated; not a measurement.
{"formula": "CuInSe2", "space_group": "I-42d", "property": "point defect", "of": {"defect": "interstitial Cu"}, "method": {"name": "HSE06 supercell at one k-point, with the atoms relaxed from where r²SCAN left them after a search in PBEsol, and corrected for its size, with r²SCAN's changes of energy in a larger supercell of 128 atoms", "program": "VASP 6.6.1, with our DFT code for the band gap and the permittivities, and pydefect 0.10.1 for the correction", "known_error": "This sort of defect wasn't checked systematically, but donors' levels deeper than 0.1 eV were 0.3 eV from measured ones on average, and anion vacancies' 0.5 eV; those tests had no larger supercell, no relaxation in the hybrid and no host whose gap r²SCAN closes."}, "notes": ["Charges from +3 to −3 were calculated, in a supercell of 48 atoms whose images lie 10.9 Å apart. There, at one mean-value k-point, away from Γ, VASP relaxed 24 defect structures with PBEsol, and then, with r²SCAN, the best at each charge that the defect held. A relaxation stops, often at its first step in the second functional, once it is predicted to gain under 4 meV more in the first or 8 meV in the second, and that gain is counted. One that runs out of steps may have up to 50 meV left. The size correction (after Kumagai and Oba) uses a static permittivity of 14.3 to 14.7 by axis, from our DFT code's perturbation theory with r²SCAN. That functional gives this crystal next to no gap, so the permittivity is a rough one, from a coarse k-mesh that avoids the points of high symmetry.", "Where Cu has a partly filled d or f shell, its levels are less sure, since its starting structures and spins are r²SCAN's, and a hybrid too can misplace such a shell.", "A shallow level's depth isn't the hybrid's own, since the model takes its mass and permittivity from the study in r²SCAN.", "The remaining notes are on the crystal's structure and ground state.", "r²SCAN puts Cu's and Ag's filled d levels too high, so such a compound's gap is typically 0.6 to 1.1 eV too narrow, and can close."], "caution": "Some of these results are doubtful; see the notes after them.", "structure": {"cell": {"a": 5.803, "c": 11.67}, "sites": [["Cu", "4a", 0, 0, 0], ["In", "4b", 0, 0, 0.5], ["Se", "8d", 0.2205, 0.25, 0.125]], "relaxed_in": "r²SCAN", "starting_structure": "a measured one from the Crystallography Open Database"}, "values": {"host_band_gap_eV": 0.86, "stable_charges": [1, 0], "transition_levels": [{"charges": "+1/0", "above_valence_band_eV": 0.86, "below_conduction_band_eV": 0.0, "kind": "shallow donor"}]}, "ground_state": {"method": "r²SCAN", "program": "our DFT code", "energy_above_hull_meV_per_atom": 0, "magnetic_order": "none"}, "notes_on_the_results": {"notes": ["VASP then relaxed the perfect cell and six of the defect's structures in HSE06, on the same lattice. The perfect cell's atoms moved by up to 0.03 Å, which gained 0.13 eV, and the defect's structures were given the same moves beforehand. The valence-band top is the perfect cell's highest level, moved by r²SCAN's step from its k-point to the true top. The gap of 0.86 eV is HSE06's by our DFT code on r²SCAN's structure, plus the 0.11 eV by which relaxing widened it at the cell's k-point.", "With r²SCAN, VASP also relaxed the states that are stable or nearly so in a larger supercell, of 128 atoms whose images lie 16.4 Å apart, and corrected them likewise. That changed their energies by −0.04 eV at +1. HSE06 wasn't run in that cell, and its energies at those charges are given the same changes.", "As the Fermi level rises through the gap, the defect's charge goes from +1 to 0. (+1/0) is shallow: no deeper state of its electron was found, and a hydrogen-like model with a calculated band mass of 0.067 free-electron masses binds it by under 0.01 eV. No negative state was found to be stable in the gap.", "Counting from the valence-band top, the study from r²SCAN's energies, in HSE06's gap of 0.75 eV on r²SCAN's structure, has (+1/0) shallow, under 0.01 eV from the conduction-band bottom by a hydrogen-like model.", "At a charge of +1, it has 4 Se at 2.47 to 2.66 Å, 2 Cu at 2.73 to 2.79 Å and 1 In at 2.82 Å.", "The defect's own relaxation in HSE06 gained 0.02 eV at +1, 0.02 eV at 0, 0.02 eV at −1, 0.03 eV at −2 and 0.04 eV at −3.", "These further numbers aren't settled. Another state at a charge of 0 isn't counted, since some of the charge is in a band. If it is counted, then by HSE06's own states, at +1, 0, −1, −2 and −3, (+1/0) lies 0.99 eV inside the conduction band. The energy of so spread an electron depends on the cell. At its one k-point, the perfect crystal's lowest empty level lies 1.32 eV above the conduction-band bottom, and the electron gains up to 0.11 eV by exchange with itself.", "Only its likeliest places were calculated, so a lower one may have been missed. With so narrow a gap in r²SCAN the bands are far from parabolic, so the band mass is rough, and so is a shallow level's depth. Only the nearest neighbours are listed, so longer bonds may be left out.", "In r²SCAN the crystal's bands meet or nearly do, so its step to the valence-band top is rough."]}, "run_times": {"this_property": ["Our DFT code, r²SCAN single point (8 atoms, 75 k-points): 8 s on 4 vCPUs (AMD EPYC).", "Our DFT code, HSE06 single point with band energies, 2 runs (8 atoms, 75 k-points): 48 s (bands at 1 k-point) and 62 s (bands at 3 k-points) on 16 vCPUs (AMD EPYC).", "Our DFT code, HSE06 single point (8 atoms, 75 k-points): 34 s on 16 vCPUs (AMD EPYC).", "Our DFT code, r²SCAN single point with band energies (8 atoms, 5×5×5 k-mesh, bands at 4 k-points): 9 s on 4 vCPUs (AMD EPYC).", "Our DFT code, r²SCAN DFPT permittivity and Born charges with their ground state (8 atoms, 75 k-points): 13 min on 4 vCPUs (AMD EPYC).", "Our DFT code, r²SCAN DFPT Γ-point phonons with their ground state (8 atoms, 75 k-points): 11 min on 16 vCPUs (AMD EPYC).", "pydefect, finite-size charge corrections, 31 runs: 2 to 4 s each on 4 vCPUs, summing to 71 s.", "Its runs, timed or not, include those on the perfect crystal, and the semilocal search for the defect's structures."]}}